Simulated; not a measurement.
{"formula": "Hf2Mn3Al", "space_group": "P6_3/mmc", "property": "altermagnetism and spin splitting", "method": {"name": "r²SCAN", "program": "dft", "known_error": "Its classing of a given order agreed with a second analysis for all 137 antiferromagnets in our tests, so it is as sure as the calculated order and structure."}, "notes": ["The values leave out spin–orbit coupling.", "The remaining notes are on the crystal's structure and ground state.", "r²SCAN can give a metal moments that are too large, or that the real one lacks, and can choose the wrong order.", "r²SCAN's large moments on Mn made several metals' volumes over 5% too large in our tests."], "caution": "The crystal's structure or ground state is in some doubt; see the notes after the results.", "structure": {"cell": {"a": 5.18, "c": 8.391}, "sites": [["Hf", "4f", "1/3", "2/3", 0.067], ["Mn", "6h", 0.8281, 0.6562, 0.25], ["Al", "2a", 0, 0, 0]], "relaxed_in": "r²SCAN", "starting_structure": "a calculated one from the Open Quantum Materials Database"}, "values": {"is_altermagnet": false, "largest_spin_moment_within_a_sphere_μB": 3.18, "best_other_order_less_best_altermagnet_meV_per_magnetic_atom": -48}, "ground_state": {"method": "r²SCAN", "program": "dft", "energy_above_hull_meV_per_atom": 2, "magnetic_order": "antiferromagnetic"}, "notes_on_the_results": {"notes": ["In the calculated order, spins are opposed in 2/3 of the Mn–Mn pairs at 2.51 Å and in 2/3 at 2.67 Å. The real crystal's pattern can be another.", "It isn't an altermagnet, since an inversion takes one spin's atoms to the other's, which makes the two spins' bands the same at every k-point. Of the orders that were searched, the best altermagnet lies 48 meV per Mn higher. That compares the best order of each sort on the structure and k-points of the search's rougher runs, and so leaves out what each gains by relaxing.", "The remaining notes are on the crystal's structure and ground state.", "A non-collinear magnetic order, of which none was calculated, is likely to be lower.", "In its magnetic order, a distortion strains the crystal by up to 1.9% and shifts atoms by up to 0.03 Å, which is averaged out in the structure that is given."]}}